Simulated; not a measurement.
{"material": "amorphous Fe₆₇Zr₂₀B₁₃", "nominal_atomic_percent": {"B": 13.0, "Fe": 67.0, "Zr": 20.0}, "how_its_cells_were_made": "The learned potential PET-OMat-S 1.0 cooled 4 melts of about 100 atoms (starting temperature 2900 to 3500 K) at 80 to 97 K/ps, with its pressure corrected to DFT's, to 45% of their starting temperature, and then to 300 K in a few ps. VASP, in r²SCAN at one k-point, with collinear spin from a ferromagnetic start, then relaxed each glass's atoms and volume at 0 K. So fast a quench leaves more disorder than a real glass has, and the composition may really crystallise or unmix.", "cell": "Number 2 of 4. One cell's values scatter about the glass's.", "atoms_in_the_cell": {"B": 14, "Fe": 68, "Zr": 20}, "structure": {"method": "A learned potential's quench, relaxed in r²SCAN by VASP.", "cubic_cell_side_angstrom": 11.024, "positions_angstrom": {"B": [[1.38, 1.97, 10.81], [3.08, 3.8, 1.88], [8.18, 2.47, 6.64], [4.23, 7.67, 10.96], [6.92, 8.02, 8.23], [0.31, 7.57, 2.09], [4.95, 10.67, 4.51], [4.5, 2.22, 8.84], [8.51, 1.13, 2.84], [9.0, 5.72, 5.07], [5.11, 8.85, 0.86], [5.67, 3.72, 4.17], [7.48, 5.78, 1.79], [4.16, 5.72, 8.53]], "Fe": [[8.11, 0.77, 10.01], [3.08, 1.86, 1.18], [10.33, 0.59, 3.59], [6.51, 7.92, 10.38], [5.5, 3.92, 9.2], [10.66, 1.18, 6.41], [4.44, 0.35, 8.27], [10.14, 6.71, 3.59], [3.39, 0.84, 5.35], [6.56, 5.52, 3.71], [6.61, 1.76, 8.33], [1.02, 3.4, 1.13], [0.4, 5.71, 5.71], [10.41, 9.18, 3.07], [8.16, 10.15, 3.07], [6.91, 10.06, 0.91], [5.25, 9.97, 10.04], [5.49, 9.32, 2.9], [0.59, 3.57, 9.63], [2.88, 0.94, 9.93], [8.5, 0.36, 7.32], [4.1, 5.04, 3.28], [7.39, 5.64, 10.62], [6.8, 10.17, 5.29], [2.15, 10.43, 7.56], [9.4, 10.07, 5.23], [8.14, 8.89, 6.86], [4.55, 2.3, 2.98], [8.77, 6.78, 8.77], [6.43, 10.13, 7.93], [10.75, 9.95, 7.39], [3.29, 5.81, 1.03], [9.39, 10.83, 1.02], [9.27, 2.43, 8.44], [1.69, 3.95, 5.56], [2.81, 6.16, 4.95], [3.51, 8.98, 4.56], [8.31, 1.19, 4.89], [8.72, 4.94, 3.12], [6.23, 6.15, 8.42], [0.17, 3.49, 7.35], [3.7, 3.29, 4.94], [6.3, 0.62, 3.0], [0.01, 8.96, 0.47], [2.47, 5.0, 7.53], [7.49, 4.05, 5.41], [10.0, 2.58, 2.29], [9.09, 4.42, 0.91], [4.93, 7.16, 4.2], [9.43, 4.99, 7.01], [7.55, 6.43, 6.48], [7.83, 1.83, 1.13], [4.66, 7.98, 8.69], [5.71, 8.02, 6.39], [4.39, 9.98, 6.47], [7.63, 3.2, 10.23], [7.38, 2.87, 3.27], [0.4, 5.84, 8.33], [2.69, 6.66, 9.72], [4.97, 5.9, 10.38], [7.46, 4.15, 7.92], [0.18, 8.16, 9.08], [10.02, 2.3, 10.95], [1.16, 7.77, 4.21], [3.47, 0.04, 3.15], [9.52, 4.62, 9.5], [4.04, 10.59, 1.03], [5.72, 7.0, 1.67]], "Zr": [[7.76, 7.8, 4.15], [5.77, 4.11, 1.3], [1.23, 10.34, 4.98], [0.43, 6.2, 0.04], [1.69, 2.2, 3.57], [1.07, 0.13, 1.43], [3.1, 3.81, 10.22], [10.01, 3.38, 4.84], [8.74, 9.35, 9.54], [8.84, 7.71, 1.2], [5.49, 1.44, 10.96], [2.46, 9.34, 10.02], [2.46, 2.12, 7.41], [5.8, 1.72, 5.81], [2.81, 8.2, 2.06], [5.03, 5.07, 6.27], [10.23, 7.66, 6.33], [2.45, 7.74, 7.05], [1.2, 5.31, 2.93], [0.04, 0.49, 9.34]]}}, "density": {"method": "The volume that VASP's r²SCAN gave after the learned potential's quench.", "known_error": "Against 31 measured amorphous metals it was 3% high on average, and its root-mean-square error in a change was 9%.", "g_per_cm3": 7.15}}